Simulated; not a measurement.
{"formula": "TaC2H6SeCl5", "space_group": "Cmc2_1", "property": "Bader charges", "method": {"name": "r²SCAN+rVV10, with Bader's analysis of the density", "program": "our DFT code", "known_error": "In our tests on over 100 crystals, our DFT code's and VASP's mean charges of an element differed by 0.01 e in the median, and by about 0.3 e at most, in perchlorates, where our DFT code's match a calculation with all the electrons."}, "notes": ["A Bader charge is not an oxidation state: in a salt it's usually smaller, and in an alloy it also counts how the atoms share the space.", "Our own script averages the atoms' charges, and gives any maximum of the density on a bond between two like atoms of a non-metal or metalloid to those atoms.", "The values leave out spin–orbit coupling.", "The remaining notes are on the crystal's structure and ground state.", "In a crystal of molecules, the gap in r²SCAN+rVV10 was typically 35 to 45% narrower than by G₀W₀ in our tests."], "values": {"mean_charges_e": {"Ta": 2.53, "C": -0.23, "H": 0.09, "Se": 0.18, "Cl": -0.55}, "mean_basin_volumes_Å3": {"Ta": 11.2, "C": 11.4, "H": 6.3, "Se": 27.5, "Cl": 30.7}}, "structure": {"cell": {"a": 7.995, "b": 11.837, "c": 10.759}, "sites": [["Ta", "4a", 0, 0.2072, 0], ["C", "8b", 0.1803, 0.4459, 0.1929], ["H", "8b", 0.1723, 0.4709, 0.7352], ["H", "8b", 0.1639, 0.3788, 0.261], ["H", "8b", 0.2023, 0.0639, 0.6433], ["Se", "4a", 0, 0.4359, 0.0716], ["Cl", "4a", 0, 0.0193, 0.9454], ["Cl", "4a", 0, 0.1736, 0.2131], ["Cl", "4a", 0, 0.277, 0.7966], ["Cl", "8b", 0.2115, 0.269, 0.5032]], "relaxed_in": "r²SCAN+rVV10", "starting_structure": "a calculated one from the Materials Project"}, "ground_state": {"method": "r²SCAN+rVV10", "program": "our DFT code", "energy_above_hull_meV_per_atom": 19, "magnetic_order": "none"}, "run_times": {"this_property": ["Our DFT code, r²SCAN+rVV10 single point with Bader charges (30 atoms, 96 k-points): 26 s on 16 vCPUs (AMD EPYC)."]}}